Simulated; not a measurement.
{"formula": "LaRh2Sn", "space_group": "R-3m", "property": "Bader charges", "method": {"name": "r²SCAN, with Bader's analysis of the density", "program": "our DFT code", "known_error": "In our tests on over 100 crystals, our DFT code's and VASP's mean charges of an element differed by 0.01 e in the median, and by about 0.3 e at most, in perchlorates, where our DFT code's match a calculation with all the electrons."}, "notes": ["A Bader charge is not an oxidation state: in a salt it's usually smaller, and in an alloy it also counts how the atoms share the space.", "Our own script averages the atoms' charges, and gives any maximum of the density on a bond between two like atoms of a non-metal or metalloid to those atoms.", "Electrons between the atoms, as in an electride, count as an atom's unless the density has a maximum there.", "The values leave out spin–orbit coupling."], "structure": {"cell": {"a": 4.553, "c": 14.427}, "sites": [["La", "3a", 0, 0, 0], ["Rh", "6c", 0, 0, 0.2049], ["Sn", "3b", 0, 0, 0.5]], "relaxed_in": "r²SCAN", "starting_structure": "a calculated one from the Alexandria database"}, "values": {"mean_charges_e": {"La": 1.52, "Rh": -0.86, "Sn": 0.19}, "mean_basin_volumes_Å3": {"La": 21.8, "Rh": 21.5, "Sn": 21.6}}, "ground_state": {"method": "r²SCAN", "program": "our DFT code", "energy_above_hull_meV_per_atom": 49, "magnetic_order": "none"}, "notes_on_the_results": {"notes": ["The remaining notes are on the crystal's structure and ground state.", "Another structure of this formula, one from Alexandria in space group P6_3/mmc, lies 10 meV per atom below the crystal."]}, "run_times": {"this_property": ["Our DFT code, r²SCAN single point with Bader charges (4 atoms, 2,700 k-points): 19 s on 4 vCPUs (AMD EPYC)."]}}